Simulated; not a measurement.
{"formula": "CaIn2F6", "space_group": "C2/c", "property": "spin–orbit splittings at the band edges", "method": {"name": "r²SCAN with spin–orbit coupling", "program": "dft", "known_error": "In our tests on 11 semiconductors with no atom heavier than tellurium, r²SCAN's split-off energies were typically 5% under the measured ones (in Carrier and Wei, arXiv:cond-mat/0403409), while its gaps are usually too narrow, and its spin splittings have had only one test against measurement (Sakano et al., arXiv:1205.3005)."}, "notes": ["The bands, and so the gap, were made self-consistent with spin–orbit coupling, with no atom moved.", "The crystal has an inversion, which with time reversal keeps every level twofold, so no band's spins are split.", "Coordinates of k are in the reciprocal axes of the conventional cell.", "The remaining notes are on the crystal's structure and ground state.", "The gap of a halide in r²SCAN is typically 25 to 35% too narrow, by our tests."], "values": {"r²SCAN_gap_without_the_coupling_eV": 3.33, "r²SCAN_gap_with_the_coupling_eV": 3.33, "valence_top_at": "near k = (0.37, 0, −0.31)", "conduction_bottom_at": "near k = (0.83, 0, −0.48)", "valence_spin_splitting_meV": 0, "valence_spin_splitting_coefficient_α_eV_Å": 0, "conduction_spin_splitting_meV": 0, "conduction_spin_splitting_coefficient_α_eV_Å": 0}, "structure": {"cell": {"a": 7.491, "b": 13.956, "c": 5.615, "beta": 119.05}, "sites": [["Ca", "4e", 0, 0.0949, 0.25], ["In", "8f", 0.1176, 0.356, 0.0274], ["F", "8f", 0.1154, 0.1962, 0.0248], ["F", "8f", 0.1803, 0.3401, 0.4349], ["F", "8f", 0.1859, 0.0299, 0.7374]], "relaxed_in": "r²SCAN", "starting_structure": "a calculated one from the Alexandria database"}, "ground_state": {"method": "r²SCAN", "program": "dft", "energy_above_hull_meV_per_atom": 30, "magnetic_order": "none"}, "notes_on_the_results": {"notes": ["Without the coupling, neither edge is a threefold level that lies clear of the other bands, so no split-off energy is given."]}, "run_times": {"this_property": ["r²SCAN+SOC single point with band energies (18 atoms, 36 k-points, with a search for the band edges over many further k-points): 22 s on 16 vCPUs (AMD EPYC)."]}}